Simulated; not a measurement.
{"formula": "Pd2SbO6", "space_group": "P4_2/mnm", "property": "relaxed structure and formation energy", "method": {"name": "r²SCAN", "program": "dft", "known_error": "On oxides and halides in our tests, it missed measured formation enthalpies by 0.07 eV per atom and volumes by 1% on average. Its competing phases and elements may have used any of our builds. Put on one zero, their energies agreed within 0.13 meV per atom in nine of ten, but about one magnetic run in fifty ended in another state."}, "notes": ["A learned potential took the relaxation's first steps, and DFT finished it. No distortion of lower symmetry was looked for, except any that an order of spins or orbitals brings, so the crystal may be unstable against one.", "The values with spin–orbit coupling rest on a further run, with no atom moved. All the others leave it out.", "The hull is built from a list of measured and predicted phases of these elements, in the same method. Most of those were relaxed by a learned potential and then loosely by DFT, which in a few left the potential's cell as it was.", "In our tests the cohesive energies of 22 transition metals missed by 0.4 eV per atom on average, and a compound carries its elements' errors in proportion.", "The states at the Fermi level are averaged over about 0.1 eV.", "A label such as O1 counts that element's sites, in the structure's order.", "The formation energy is relative to fcc Pd (ferromagnetic in r²SCAN, unlike the real metal; the moments lower that metal by about 10 meV per Pd atom), rhombohedral Sb and O₂ molecules.", "Our list of phases has no other structure of this formula, so none was compared."], "structure": {"cell": {"a": 4.628, "c": 9.437}, "sites": [["Pd", "4e", 0, 0, 0.332], ["Sb", "2a", 0, 0, 0], ["O", "4f", 0.3072, 0.3072, 0], ["O", "8j", 0.3075, 0.3075, 0.335]], "relaxed_in": "r²SCAN", "before_relaxation": {"source": "a calculated one from the Alexandria database", "space_group": "P4_2/mnm", "cell": {"a": 4.696, "c": 9.567}, "sites": [["Pd", "4e", 0, 0, 0.332], ["Sb", "2a", 0, 0, 0], ["O", "4f", 0.3077, 0.3077, 0], ["O", "8j", 0.308, 0.308, 0.335]]}}, "values": {"formation_energy_eV_per_atom": -0.866, "energy_above_hull_meV_per_atom": 0, "cohesive_energy_eV_per_atom": 3.95, "band_gap_eV": 0.0, "states_at_fermi_level_per_eV_per_atom": 0.2, "unenhanced_sommerfeld_coefficient_mJ_per_K2_per_mol_of_atoms": 0.48, "density_g_per_cm3": 7.07, "volume_Å3_per_atom": 11.23, "magnetic_order": "none", "formation_energy_with_spin_orbit_eV_per_atom": -0.866, "band_gap_with_spin_orbit_eV": 0.0, "states_at_fermi_level_with_spin_orbit_per_eV_per_atom": 0.21, "dimensions_of_bonding": 3, "is_polar": false, "nearest_neighbours_Å": {"Sb–O": 2.0, "Pd–O": 2.01}, "neighbours": {"Pd": "6 O (2 at 2.01, 2 at 2.02 and 2 at 2.03 Å) [PdO₆ octahedron, angles 77 to 103°]", "Sb": "6 O (4 at 2.00 and 2 at 2.01 Å) [SbO₆ octahedron, angles 78 to 102°]", "O1": "1 Sb at 2.01 Å and 2 Pd at 2.03 Å", "O2": "1 Sb at 2.00 Å and 2 Pd at 2.01 and 2.02 Å"}, "shortest_distances_of_other_pairs_Å": {"Pd–Sb": 3.13, "Pd–Pd": 3.17}, "lowest_mixture_of_other_formulas": [{"formula": "PdSbO4", "space_group": "I4_1md", "share_of_atoms": 0.667, "formation_energy_eV_per_atom": -1.052, "structure_is_from": "OQMD"}, {"formula": "PdO2", "space_group": "Pnnm", "share_of_atoms": 0.333, "formation_energy_eV_per_atom": -0.449, "structure_is_by_analogy": true}], "energy_above_that_mixture_meV_per_atom": -15}, "notes_on_the_results": {"notes": ["Through its 6 O, Pd shares edges with 1 Pd and 1 Sb, and corners with 4 Pd (Pd–O–Pd 128°) and 4 Sb. Through its 6 O, Sb shares edges with 2 Pd, and corners with 8 Pd.", "The relaxed crystal is itself among the listed phases, one from Alexandria.", "No lower state came from starting with parallel or opposed spins.", "It has no gap, as the valence and conduction bands overlap, by at least 0.54 eV.", "With spin–orbit coupling it has no gap, as the valence and conduction bands overlap by at least 0.51 eV. Without it there is none, as they overlap by at least 0.54 eV. The two overlaps come from different k-points, so a change in them needn't all be the coupling's."]}, "run_times": {"relaxation_and_ground_state": ["The learned potential PET-MAD, first guess at the structure, which DFT may not use (18 atoms): 14 s on 4 vCPUs (AMD EPYC).", "r²SCAN single point, 9 runs (18 atoms): from 10 s (128 k-points, light settings) to 28 s (432 k-points) on 4 vCPUs (AMD EPYC), summing to 3.1 min.", "r²SCAN single point, 2 runs (36 atoms, 64 k-points, spin-polarised, light settings): 15 to 16 s each on 16 vCPUs (AMD EPYC).", "r²SCAN relaxation (18 atoms, 192 k-points, 7 steps): 9 s on 16 vCPUs (AMD EPYC).", "r²SCAN single point with band energies, 2 runs (18 atoms, 216 k-points): 11 s (bands at 121 k-points) and 18 s (bands at 365 k-points) on 16 vCPUs (AMD EPYC).", "r²SCAN single point with band energies (18 atoms, 216 k-points, bands at 24 k-points): 19 s on 4 vCPUs (AMD EPYC).", "r²SCAN single point with density of states (18 atoms, 147 k-points, 1,176-point k-mesh for the density of states): 12 s on 16 vCPUs (AMD EPYC).", "r²SCAN+SOC single point with density of states (18 atoms, 147 k-points, 1,176-point k-mesh for the density of states): 32 s on 16 vCPUs (AMD EPYC).", "r²SCAN+SOC single point with band energies (18 atoms, 147 k-points, bands at 11 k-points): 14 s on 16 vCPUs (AMD EPYC).", "Together these used 48 vCPU-minutes."]}}